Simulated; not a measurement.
{"formula": "La2YIr4Ge3", "space_group": "P-4m2", "property": "plasma frequency and Fermi velocity", "method": {"name": "r²SCAN", "program": "The DFT code and BoltzTraP2 26.3.1", "known_error": "In our tests on 28 metals, its plasma frequencies missed the measured ones by 13% in the median and were mostly too high, most of all in the magnets Fe and FeSn, at 1.7 and 2.6 times the measured."}, "notes": ["BoltzTraP2 interpolated the bands from 105 irreducible k-points. The sums over the Fermi surface are at 300 K, without spin–orbit coupling. The plasma frequency is Drude's, unscreened. All electrons are taken to have one mean free path λ, which isn't calculated. Correlations that make electrons heavier are left out."], "values": {"plasma_frequency_eV": 3.19, "rms_fermi_velocity_1e5_m_per_s": 4.1, "resistivity_times_mean_free_path_1e-16_ohm_m2": 20.5, "lowest_plasma_frequency_eV": 3.07, "highest_plasma_frequency_eV": 3.25, "resistivity_times_mean_free_path_along_best_axis_1e-16_ohm_m2": 18.8, "resistivity_times_mean_free_path_along_worst_axis_1e-16_ohm_m2": 24.9}, "structure": {"cell": {"a": 4.215, "c": 11.218}, "sites": [["La", "2g", 0, 0.5, 0.2666], ["Y", "1a", 0, 0, 0], ["Ir", "1c", 0.5, 0.5, 0.5], ["Ir", "1d", 0, 0, 0.5], ["Ir", "2g", 0, 0.5, 0.84], ["Ge", "1b", 0.5, 0.5, 0], ["Ge", "2g", 0, 0.5, 0.6191]], "relaxed_in": "r²SCAN", "starting_structure": "a calculated one from the Alexandria database"}, "ground_state": {"method": "r²SCAN", "program": "dft", "energy_above_hull_meV_per_atom": 57, "magnetic_order": "none"}, "notes_on_the_results": {"notes": ["The plasma frequency is 3.25 eV in the ab plane and 3.07 along c, with a root mean square of 3.19. On their own k-mesh, these sums have 0.46 states per eV and atom at the Fermi level.", "The resistivity times λ is 18.8 × 10⁻¹⁶ Ω m² in the ab plane and 24.9 along c, with a harmonic mean of 20.5."]}, "run_times": {"this_property": ["r²SCAN single point with band energies (10 atoms, 256 k-points, bands at 50 k-points): 26 s on 4 vCPUs (AMD EPYC).", "r²SCAN single point with band energies, 2 runs (10 atoms, 256 k-points): 19 s (bands at 105 k-points) and 29 s (bands at 320 k-points) on 16 vCPUs.", "BoltzTraP2, band interpolation and Boltzmann transport, 2 runs (10 atoms, 5 bands): 3 s (50 irreducible k-points) and 4 s (105 irreducible k-points) on 4 vCPUs (Intel Xeon).", "Together these used 15 vCPU-minutes."]}}